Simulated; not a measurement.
{"material": "TaIr₃ on Si(110)", "family": "metallic compounds on silicon and germanium", "design": {"semiconductor": "Si", "face": "(110)", "contact": "TaIr3"}, "name": "TaIr₃ on Si(110)", "semiconductor": "Si", "semiconductor_face": "(110)", "contact": "TaIr3", "contact_structure": "relaxed from COD 1538001", "contact_space_group": "Pm-3m", "spin": "none, so any magnetic order is left out", "terminating_element": null, "segregated_element": null, "method": "Periodic cells of alternating semiconductor and contact, each with two interfaces and its own orientation of the contact, which takes the strain. The learned potential PET-MAD chose each cell's endings and arrangement. Our DFT code then relaxed all but the semiconductor's middle in r²SCAN (PAW, 480 eV). A barrier joins r²SCAN's Fermi level to the bulk's HSE06 band edges through the electrostatic potential in that middle, with spin–orbit coupling in the valence edge. It and the interface energy are means of the cell's two interfaces. The interface energy is against the bulk semiconductor and the strained contact, whose strain energy is the learned potential's, at the chemical potentials given, which are in the middle of any range that is left free, and against the pure element for any added atoms. That with no reservoir has each cell at the potentials that favour it least, of those that the two crystals allow. A relaxation has settled once its forces are under 0.12 eV/Å and the next step promises under 0.03 eV, or once they are under 0.35 eV/Å and two steps have gained under 0.03 eV.", "check_against_measurements": {"summary": "This method failed its comparison with measurements on such contacts. Against published barriers of 12 compound contacts on Si and Ge, half of them sputtered nitrides and most with one reading, it was 0.30 eV off (root mean square). The difference between two contacts was 0.36 eV off, which is worse than the 0.26 eV of predicting none, and had the right sign in only 7 of 18 pairs that differ by 0.2 eV or more. Three of the nitrides, including the worst miss, had an amorphous layer at the interface, which the calculation lacks, but it fails without them too. SiGe and interface energies are unchecked. So these values are this method's, and aren't known to be a real contact's.", "properties": {}}, "notes": ["every interface is clean and at 0 K; the search lets the outer 3 to 4 Å of each crystal mix, which for a reactive metal can take up most or all of the contact, as that may be only 11 Å thick", "the search is short and can miss the lowest arrangement, and the barriers have no image lowering or band bending", "the k-mesh is shifted to leave out the zone's centre, so states at a band's very edge aren't sampled; a negative barrier means that the Fermi level lies in the band, and its size is rough", "VASP supplied the band edges' small steps from the k-mesh to the true extrema, and the spin–orbit shift"], "caution": "Some of these results are doubtful; see the notes after them.", "electron_barrier_eV": 0.66, "hole_barrier_eV": 0.45, "hse06_band_gap_eV": 1.12, "interface_energy_J_per_m2": 0.07, "interface_energy_with_no_reservoir_J_per_m2": 0.85, "values_are": "means over the cells", "cells_without_a_result": 0, "barrier_standard_error_eV": 0.13, "barrier_standard_error_is": "from the difference between a cell's two interfaces", "chemical_potentials_against_the_elements_eV": {"Si": 0.0, "Ta": -1.5, "Ir": -0.5}, "cells": [{"contact_face": "(110)", "contact_strains_percent": [-1.3, -1.3], "area_angstrom2": 41.8, "formula": "Ir29Si53Ta6", "electron_barrier_eV": 0.6, "hole_barrier_eV": 0.52, "interface_energy_J_per_m2": -0.07, "rough_electron_barriers_at_the_semiconductors_upper_and_lower_faces_from_the_field_in_its_middle_eV": [0.33, 0.87], "k_mesh": [4, 4, 1], "largest_force_eV_per_angstrom": 0.178, "relaxation_settled": true, "thickest_mixed_layer_angstrom": 2.9, "contact_atoms": 35, "contact_atoms_over_3.6_angstrom_from_the_semiconductors": 13, "structure_from_the_learned_potential": {"lattice_angstrom": [[3.846, 5.44, 0.0], [-3.846, 5.44, 0.0], [0.107, 4.556, 36.105]], "species": ["Ta", "Ir", "Ir", "Ta", "Ir", "Ir", "Ir", "Ir", "Si", "Si", "Si", "Si", "Si", "Ir", "Ir", "Ir", "Si", "Si", "Si", "Si", "Si", "Si", "Si", "Si", "Si", "Si", "Si", "Si", "Si", "Si", "Si", "Si", "Si", "Si", "Si", "Si", "Si", "Si", "Si", "Si", "Si", "Si", "Si", "Si", "Si", "Si", "Si", "Si", "Si", "Si", "Si", "Si", "Si", "Si", "Si", "Si", "Si", "Si", "Si", "Si", "Ir", "Ir", "Si", "Si", "Ir", "Ir", "Si", "Si", "Ir", "Ir", "Ir", "Ir", "Ir", "Ta", "Ta", "Ir", "Ir", "Ir", "Ir", "Ir", "Ta", "Ta", "Ir", "Ir", "Ir", "Ir", "Ir", "Ir"], "cartesian_positions_angstrom": [[-0.121, 4.704, -15.393], [-0.112, 1.977, -15.323], [-0.114, 7.446, -15.322], [-0.115, 10.144, -15.181], [1.77, 6.088, -13.922], [-1.981, 3.361, -13.846], [-1.876, 6.089, -13.701], [1.532, 3.338, -13.63], [-0.084, 1.54, -12.846], [-0.187, 7.881, -12.917], [0.122, 5.063, -12.611], [-2.127, 4.665, -11.763], [1.904, 3.88, -11.292], [2.205, 6.384, -11.148], [0.183, 8.515, -10.673], [-0.04, 4.824, -10.203], [0.125, 0.037, -9.944], [-1.264, 2.915, -9.992], [-1.56, 6.867, -9.716], [0.909, 6.712, -9.153], [-0.036, 9.666, -7.802], [0.04, 4.013, -7.874], [-1.868, 8.109, -7.699], [-2.042, 2.747, -7.549], [-1.894, 6.79, -5.759], [1.912, 6.759, -5.704], [-3.838, 5.467, -5.777], [-0.005, 5.377, -5.84], [0.0, 9.519, -3.846], [0.0, 4.08, -3.846], [1.923, 2.72, -3.846], [-1.923, 2.72, -3.846], [-1.923, 6.8, -1.923], [1.923, 6.8, -1.923], [-3.846, 5.44, -1.923], [0.0, 5.44, -1.923], [0.0, 9.519, 0.0], [0.0, 4.08, 0.0], [-1.923, 8.159, 0.0], [-1.923, 2.72, 0.0], [-1.923, 6.8, 1.923], [1.923, 6.8, 1.923], [-3.846, 5.44, 1.923], [0.0, 5.44, 1.923], [0.0, 9.519, 3.846], [0.0, 4.08, 3.846], [-1.923, 8.159, 3.846], [-1.923, 2.72, 3.846], [-1.904, 6.777, 5.735], [1.898, 6.778, 5.736], [-3.85, 5.472, 5.777], [-0.004, 5.396, 5.826], [1.955, 2.724, 7.603], [-1.966, 2.724, 7.607], [-0.004, 3.99, 7.778], [-0.006, 9.583, 7.723], [-1.224, 7.123, 9.551], [1.217, 7.122, 9.556], [-0.009, 4.866, 9.986], [-0.012, 10.56, 9.964], [-1.928, 5.537, 11.187], [1.906, 5.534, 11.193], [-2.038, 3.02, 11.348], [2.024, 3.01, 11.351], [-0.007, 3.757, 12.26], [-0.009, 9.467, 12.447], [-0.007, 1.09, 12.768], [-0.006, 6.339, 12.847], [1.881, 7.892, 13.771], [-1.9, 7.895, 13.779], [-1.89, 5.176, 13.922], [1.874, 5.174, 13.932], [-0.011, 1.123, 15.242], [-0.011, 3.811, 15.256], [-0.008, 9.26, 15.237], [-0.008, 6.577, 15.299], [1.916, 5.187, 16.656], [-1.935, 5.188, 16.643], [-1.936, 7.903, 16.657], [1.916, 7.903, 16.667], [-0.009, 1.117, 18.031], [-0.008, 6.544, 18.04], [-0.01, 3.835, 18.095], [-0.008, 9.272, 18.041], [-1.934, 7.901, 19.409], [1.92, 7.904, 19.453], [-1.935, 5.187, 19.44], [1.911, 5.19, 19.481]]}, "structure_relaxed_in_r2scan": {"lattice_angstrom": [[3.846, 5.44, 0.0], [-3.846, 5.44, 0.0], [0.185, 4.539, 36.119]], "species": ["Ta", "Ir", "Ir", "Ta", "Ir", "Ir", "Ir", "Ir", "Si", "Si", "Si", "Si", "Si", "Ir", "Ir", "Ir", "Si", "Si", "Si", "Si", "Si", "Si", "Si", "Si", "Si", "Si", "Si", "Si", "Si", "Si", "Si", "Si", "Si", "Si", "Si", "Si", "Si", "Si", "Si", "Si", "Si", "Si", "Si", "Si", "Si", "Si", "Si", "Si", "Si", "Si", "Si", "Si", "Si", "Si", "Si", "Si", "Si", "Si", "Si", "Si", "Ir", "Ir", "Si", "Si", "Ir", "Ir", "Si", "Si", "Ir", "Ir", "Ir", "Ir", "Ir", "Ta", "Ta", "Ir", "Ir", "Ir", "Ir", "Ir", "Ta", "Ta", "Ir", "Ir", "Ir", "Ir", "Ir", "Ir"], "cartesian_positions_angstrom": [[-0.226, 4.656, -15.441], [-0.182, 1.945, -15.373], [-0.186, 7.396, -15.413], [-0.19, 10.105, -15.277], [1.67, 6.044, -13.941], [-1.813, 3.31, -13.596], [-1.885, 6.061, -13.605], [1.597, 3.321, -13.793], [-0.127, 1.448, -13.016], [-0.153, 7.781, -13.101], [0.031, 4.851, -12.706], [-2.026, 5.473, -11.267], [2.098, 3.911, -11.531], [2.307, 6.286, -11.199], [0.477, 8.533, -10.998], [0.181, 4.877, -10.205], [-0.095, -0.329, -9.838], [-0.977, 3.101, -11.101], [-1.113, 7.124, -9.79], [1.234, 6.942, -9.271], [-0.032, 9.629, -7.612], [0.022, 4.025, -7.934], [-1.884, 8.124, -7.719], [-1.948, 2.8, -7.502], [-1.866, 6.777, -5.774], [1.866, 6.784, -5.696], [-3.857, 5.529, -5.711], [0.012, 5.332, -5.866], [0.0, 9.519, -3.846], [0.0, 4.08, -3.846], [1.923, 2.72, -3.846], [-1.923, 2.72, -3.846], [-1.923, 6.8, -1.923], [1.923, 6.8, -1.923], [-3.846, 5.44, -1.923], [0.0, 5.44, -1.923], [0.0, 9.519, 0.0], [0.0, 4.08, 0.0], [-1.923, 8.159, 0.0], [-1.923, 2.72, 0.0], [-1.923, 6.8, 1.923], [1.923, 6.8, 1.923], [-3.846, 5.44, 1.923], [0.0, 5.44, 1.923], [0.0, 9.519, 3.846], [0.0, 4.08, 3.846], [-1.923, 8.159, 3.846], [-1.923, 2.72, 3.846], [-1.902, 6.781, 5.727], [1.906, 6.783, 5.728], [-3.845, 5.471, 5.769], [0.002, 5.399, 5.816], [1.961, 2.714, 7.603], [-1.958, 2.713, 7.604], [0.002, 3.994, 7.764], [0.002, 9.584, 7.71], [-1.217, 7.114, 9.55], [1.213, 7.114, 9.549], [-0.002, 4.821, 9.98], [-0.005, 10.543, 9.956], [-1.914, 5.52, 11.163], [1.906, 5.521, 11.167], [-2.046, 3.055, 11.272], [2.038, 3.052, 11.276], [-0.003, 3.744, 12.25], [-0.005, 9.488, 12.446], [-0.002, 1.105, 12.759], [-0.005, 6.281, 12.858], [1.87, 7.784, 13.616], [-1.879, 7.786, 13.63], [-1.886, 5.058, 13.932], [1.878, 5.056, 13.937], [-0.006, 1.046, 15.216], [-0.008, 3.725, 15.241], [-0.003, 9.17, 15.229], [-0.004, 6.508, 15.274], [1.918, 5.118, 16.623], [-1.924, 5.107, 16.623], [-1.931, 7.82, 16.655], [1.92, 7.826, 16.66], [-0.007, 1.043, 17.992], [-0.006, 6.483, 18.031], [-0.0, 3.766, 18.038], [-0.003, 9.21, 17.993], [-1.932, 7.844, 19.402], [1.92, 7.844, 19.426], [-1.924, 5.131, 19.433], [1.916, 5.131, 19.437]]}}, {"contact_face": "(110)", "contact_strains_percent": [-1.3, -1.3], "area_angstrom2": 62.8, "formula": "Ir44Si85Ta12", "electron_barrier_eV": 0.73, "hole_barrier_eV": 0.39, "interface_energy_J_per_m2": 0.21, "k_mesh": [4, 4, 1], "largest_force_eV_per_angstrom": 0.098, "relaxation_settled": true, "thickest_mixed_layer_angstrom": 2.7, "contact_atoms": 56, "contact_atoms_over_3.6_angstrom_from_the_semiconductors": 26, "structure_from_the_learned_potential": {"lattice_angstrom": [[3.846, 5.44, 0.0], [-7.693, 5.44, 0.0], [1.715, 0.014, 39.638]], "species": ["Ir", "Ir", "Ir", "Ir", "Ir", "Ir", "Ta", "Ta", "Ir", "Ir", "Ta", "Ir", "Si", "Ir", "Ir", "Ir", "Ir", "Ir", "Si", "Si", "Si", "Ir", "Si", "Si", "Ir", "Ir", "Si", "Si", "Si", "Si", "Si", "Si", "Si", "Si", "Si", "Si", "Si", "Si", "Si", "Si", "Si", "Si", "Si", "Si", "Si", "Si", "Si", "Si", "Si", "Si", "Si", "Si", "Si", "Si", "Si", "Si", "Si", "Si", "Si", "Si", "Si", "Si", "Si", "Si", "Si", "Si", "Si", "Si", "Si", "Si", "Si", "Si", "Si", "Si", "Si", "Si", "Si", "Si", "Si", "Si", "Si", "Si", "Si", "Si", "Si", "Si", "Si", "Si", "Si", "Si", "Si", "Si", "Si", "Si", "Si", "Si", "Si", "Si", "Si", "Si", "Si", "Ir", "Si", "Si", "Si", "Ir", "Ir", "Ir", "Ir", "Ir", "Si", "Ir", "Ir", "Ta", "Ir", "Ta", "Ta", "Ir", "Ir", "Ir", "Ir", "Ir", "Ir", "Ta", "Ta", "Ta", "Ir", "Ir", "Ir", "Ir", "Ir", "Ir", "Ir", "Ir", "Ir", "Ta", "Ta", "Ta", "Ir", "Ir", "Ir"], "cartesian_positions_angstrom": [[-4.551, 4.586, -18.062], [1.825, 2.789, -18.056], [-2.014, 5.508, -18.037], [0.59, 6.427, -18.035], [-3.297, 9.118, -18.024], [-0.698, 1.895, -18.005], [-1.334, 7.77, -16.73], [-0.15, 4.227, -16.726], [-3.965, 6.82, -16.669], [2.484, 5.082, -16.654], [-6.48, 5.862, -16.606], [-2.624, 3.255, -16.623], [2.057, 2.976, -15.598], [-4.535, 4.562, -15.28], [-3.271, 9.037, -15.225], [-0.568, 2.018, -15.217], [0.635, 6.417, -15.178], [-2.034, 5.609, -15.169], [-1.172, 7.68, -14.131], [-0.418, 4.237, -14.029], [-7.446, 5.511, -13.894], [-5.536, 6.855, -13.879], [1.932, 6.806, -13.298], [-3.457, 5.857, -13.241], [2.011, 4.395, -13.232], [-5.624, 4.074, -12.855], [-5.49, 7.861, -11.765], [-2.621, 7.634, -11.717], [0.164, 4.04, -11.628], [-3.841, 9.702, -11.602], [-3.708, 4.22, -11.501], [-1.84, 2.765, -11.448], [0.01, 5.46, -9.725], [-1.948, 6.782, -9.627], [-5.731, 6.795, -9.639], [0.004, 0.046, -9.606], [-1.92, 1.384, -9.569], [-3.831, 5.408, -9.504], [0.0, 4.109, -7.752], [-1.919, 8.154, -7.706], [1.929, 2.752, -7.74], [-3.828, 9.531, -7.707], [-1.913, 2.729, -7.654], [-3.847, 4.054, -7.622], [-1.924, 6.796, -5.776], [-5.77, 6.824, -5.797], [-1.912, 1.352, -5.756], [-3.855, 5.452, -5.746], [0.012, 0.001, -5.771], [0.004, 5.437, -5.79], [-3.846, 4.08, -3.846], [-3.846, 9.519, -3.846], [0.0, 4.08, -3.846], [-1.923, 8.159, -3.846], [1.923, 2.72, -3.846], [-1.923, 2.72, -3.846], [-1.923, 6.8, -1.923], [-5.77, 6.8, -1.923], [-1.923, 1.36, -1.923], [-3.846, 5.44, -1.923], [0.0, 0.0, -1.923], [0.0, 5.44, -1.923], [-3.846, 4.08, 0.0], [-3.846, 9.519, 0.0], [0.0, 4.08, 0.0], [-1.923, 8.159, 0.0], [1.923, 2.72, 0.0], [-1.923, 2.72, 0.0], [-1.923, 6.8, 1.923], [-5.77, 6.8, 1.923], [-1.923, 1.36, 1.923], [-3.846, 5.44, 1.923], [0.0, 0.0, 1.923], [0.0, 5.44, 1.923], [-3.846, 4.08, 3.846], [-3.846, 9.519, 3.846], [0.0, 4.08, 3.846], [-1.923, 8.159, 3.846], [1.923, 2.72, 3.846], [-1.923, 2.72, 3.846], [-1.937, 6.794, 5.796], [-5.771, 6.804, 5.742], [-1.919, 1.352, 5.774], [-3.861, 5.435, 5.745], [0.01, -0.008, 5.796], [-0.007, 5.437, 5.801], [-3.873, 4.008, 7.602], [1.922, 2.779, 7.607], [-1.916, 2.717, 7.689], [-3.826, 9.532, 7.762], [-0.01, 4.113, 7.766], [-1.947, 8.105, 7.776], [-5.726, 6.838, 9.463], [-3.88, 5.368, 9.48], [-1.975, 1.386, 9.629], [0.008, 0.104, 9.655], [-1.923, 6.642, 9.68], [0.028, 5.307, 9.855], [-3.83, 3.893, 11.319], [1.945, 2.867, 11.303], [-1.683, 2.69, 11.626], [0.115, 4.143, 11.926], [-2.338, 7.142, 11.969], [-3.811, 10.457, 11.989], [-4.814, 5.963, 12.318], [-4.152, 8.294, 13.13], [-1.487, 9.105, 13.149], [-2.58, 4.805, 13.223], [2.258, 6.358, 13.221], [1.019, 1.781, 13.248], [-0.07, 5.714, 13.616], [0.356, 7.85, 14.62], [1.602, 4.094, 14.617], [-0.925, 3.157, 14.595], [-4.746, 5.973, 14.684], [-3.508, 10.48, 14.701], [-2.233, 6.975, 14.747], [-1.551, 9.179, 16.03], [2.268, 6.41, 16.016], [-2.826, 4.635, 16.02], [-4.142, 8.234, 16.033], [-0.297, 5.53, 16.059], [1.011, 1.86, 16.056], [1.615, 4.158, 17.408], [0.36, 7.799, 17.402], [-4.768, 5.967, 17.483], [-3.501, 10.502, 17.424], [-0.921, 3.25, 17.39], [-2.207, 6.894, 17.426], [-4.142, 8.244, 18.817], [2.272, 6.426, 18.81], [-2.847, 4.61, 18.815], [0.994, 1.894, 18.826], [-0.293, 5.518, 18.824], [-1.574, 9.143, 18.829], [-0.918, 3.246, 20.233], [-2.23, 6.882, 20.228], [-3.49, 10.516, 20.242], [1.636, 4.174, 20.214], [0.347, 7.783, 20.2], [-4.774, 5.973, 20.245]]}, "structure_relaxed_in_r2scan": {"lattice_angstrom": [[3.846, 5.44, 0.0], [-7.693, 5.44, 0.0], [1.713, -0.019, 39.627]], "species": ["Ir", "Ir", "Ir", "Ir", "Ir", "Ir", "Ta", "Ta", "Ir", "Ir", "Ta", "Ir", "Si", "Ir", "Ir", "Ir", "Ir", "Ir", "Si", "Si", "Si", "Ir", "Si", "Si", "Ir", "Ir", "Si", "Si", "Si", "Si", "Si", "Si", "Si", "Si", "Si", "Si", "Si", "Si", "Si", "Si", "Si", "Si", "Si", "Si", "Si", "Si", "Si", "Si", "Si", "Si", "Si", "Si", "Si", "Si", "Si", "Si", "Si", "Si", "Si", "Si", "Si", "Si", "Si", "Si", "Si", "Si", "Si", "Si", "Si", "Si", "Si", "Si", "Si", "Si", "Si", "Si", "Si", "Si", "Si", "Si", "Si", "Si", "Si", "Si", "Si", "Si", "Si", "Si", "Si", "Si", "Si", "Si", "Si", "Si", "Si", "Si", "Si", "Si", "Si", "Si", "Si", "Ir", "Si", "Si", "Si", "Ir", "Ir", "Ir", "Ir", "Ir", "Si", "Ir", "Ir", "Ta", "Ir", "Ta", "Ta", "Ir", "Ir", "Ir", "Ir", "Ir", "Ir", "Ta", "Ta", "Ta", "Ir", "Ir", "Ir", "Ir", "Ir", "Ir", "Ir", "Ir", "Ir", "Ta", "Ta", "Ta", "Ir", "Ir", "Ir"], "cartesian_positions_angstrom": [[-4.544, 4.606, -18.072], [1.846, 2.794, -18.061], [-1.988, 5.523, -18.051], [0.601, 6.429, -18.03], [-3.278, 9.134, -18.034], [-0.694, 1.908, -18.025], [-1.325, 7.797, -16.732], [-0.118, 4.24, -16.726], [-3.951, 6.842, -16.686], [2.511, 5.079, -16.667], [-6.467, 5.872, -16.602], [-2.601, 3.258, -16.643], [2.054, 2.968, -15.57], [-4.534, 4.596, -15.291], [-3.254, 9.058, -15.244], [-0.559, 2.033, -15.206], [0.643, 6.425, -15.19], [-2.035, 5.637, -15.149], [-1.111, 7.652, -14.131], [-0.447, 4.236, -14.018], [-7.443, 5.503, -13.88], [-5.528, 6.851, -13.834], [1.942, 6.8, -13.304], [-3.451, 5.868, -13.216], [2.022, 4.397, -13.243], [-5.583, 4.038, -12.88], [-5.654, 7.912, -11.738], [-2.599, 7.631, -11.701], [0.099, 4.03, -11.639], [-3.846, 9.66, -11.601], [-3.712, 4.217, -11.485], [-1.879, 2.74, -11.444], [-0.004, 5.44, -9.721], [-1.953, 6.77, -9.607], [-5.739, 6.798, -9.642], [-0.002, 0.027, -9.615], [-1.936, 1.36, -9.567], [-3.85, 5.398, -9.492], [-0.008, 4.097, -7.754], [-1.929, 8.15, -7.695], [1.923, 2.745, -7.735], [-3.835, 9.527, -7.704], [-1.919, 2.713, -7.658], [-3.853, 4.043, -7.61], [-1.924, 6.793, -5.772], [-5.772, 6.822, -5.792], [-1.915, 1.349, -5.754], [-3.856, 5.449, -5.745], [0.01, -0.002, -5.774], [0.0, 5.431, -5.793], [-3.846, 4.08, -3.846], [-3.846, 9.519, -3.846], [0.0, 4.08, -3.846], [-1.923, 8.159, -3.846], [1.923, 2.72, -3.846], [-1.923, 2.72, -3.846], [-1.923, 6.8, -1.923], [-5.77, 6.8, -1.923], [-1.923, 1.36, -1.923], [-3.846, 5.44, -1.923], [0.0, 0.0, -1.923], [0.0, 5.44, -1.923], [-3.846, 4.08, 0.0], [-3.846, 9.519, 0.0], [0.0, 4.08, 0.0], [-1.923, 8.159, 0.0], [1.923, 2.72, 0.0], [-1.923, 2.72, 0.0], [-1.923, 6.8, 1.923], [-5.77, 6.8, 1.923], [-1.923, 1.36, 1.923], [-3.846, 5.44, 1.923], [0.0, 0.0, 1.923], [0.0, 5.44, 1.923], [-3.846, 4.08, 3.846], [-3.846, 9.519, 3.846], [0.0, 4.08, 3.846], [-1.923, 8.159, 3.846], [1.923, 2.72, 3.846], [-1.923, 2.72, 3.846], [-1.943, 6.802, 5.799], [-5.771, 6.808, 5.736], [-1.917, 1.365, 5.779], [-3.863, 5.439, 5.737], [0.008, -0.0, 5.794], [-0.009, 5.454, 5.791], [-3.88, 4.015, 7.586], [1.913, 2.801, 7.582], [-1.912, 2.739, 7.699], [-3.836, 9.551, 7.76], [-0.009, 4.144, 7.754], [-1.956, 8.117, 7.778], [-5.74, 6.867, 9.434], [-3.9, 5.391, 9.447], [-1.991, 1.432, 9.662], [0.004, 0.128, 9.661], [-1.93, 6.65, 9.683], [0.028, 5.33, 9.828], [-3.888, 3.948, 11.29], [1.931, 2.865, 11.287], [-1.666, 2.721, 11.71], [0.124, 4.175, 11.879], [-2.336, 7.132, 11.984], [-3.836, 10.479, 11.991], [-4.818, 5.963, 12.321], [-4.154, 8.29, 13.068], [-1.474, 9.104, 13.167], [-2.58, 4.753, 13.197], [2.245, 6.345, 13.244], [1.02, 1.776, 13.228], [-0.046, 5.662, 13.65], [0.366, 7.809, 14.657], [1.62, 4.081, 14.651], [-0.921, 3.125, 14.627], [-4.719, 5.956, 14.679], [-3.508, 10.465, 14.708], [-2.218, 6.946, 14.746], [-1.548, 9.152, 16.019], [2.277, 6.392, 16.039], [-2.823, 4.615, 16.009], [-4.131, 8.211, 16.053], [-0.291, 5.505, 16.078], [1.018, 1.84, 16.047], [1.634, 4.128, 17.41], [0.362, 7.78, 17.404], [-4.754, 5.943, 17.475], [-3.489, 10.476, 17.432], [-0.923, 3.229, 17.388], [-2.193, 6.868, 17.422], [-4.125, 8.218, 18.814], [2.287, 6.409, 18.792], [-2.832, 4.591, 18.815], [1.008, 1.873, 18.816], [-0.278, 5.492, 18.829], [-1.566, 9.13, 18.829], [-0.903, 3.223, 20.247], [-2.206, 6.86, 20.226], [-3.483, 10.496, 20.242], [1.646, 4.152, 20.212], [0.372, 7.764, 20.191], [-4.765, 5.955, 20.224]]}}], "notes_on_the_results": {"notes": ["in all of its cells the two crystals have mixed, so the interface isn't abrupt: the barrier there is that of the mixed layer found, and not of the contact's own crystal and face, and the interface energy includes the heat of that reaction, as far as this thin cell and short search let it go", "the search could add or remove atoms at the chemical potentials given, as if from a reservoir, and the interface energy includes what that gained; had the two crystals been their only source, with pure elements left over, the same cells would give 0.85 J/m², or less if those elements reacted in turn"]}, "run_times": ["structure search with the learned potential PET-MAD, 3 runs (88 to 141 atoms): 564 to 773 s each on 16 vCPUs (AMD EPYC).", "r²SCAN relaxation in our DFT code, 2 runs (88 to 141 atoms): 87 to 208 s each on 16 vCPUs (AMD EPYC).", "r²SCAN single point in our DFT code (88 atoms): 161 s on 16 vCPUs (AMD EPYC).", "r²SCAN single point in our DFT code (141 atoms): 129 s on 16 vCPUs (AMD EPYC)."]}